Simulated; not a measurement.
{"formula": "ZrCuSiAs", "space_group": "P4/nmm", "property": "orbital make-up of the electronic states", "method": {"name": "r²SCAN, with Löwdin's projections of the states", "program": "our DFT code", "known_error": "In our tests on 61 crystals, our DFT code and VASP agreed within 0.05 eV on a centre and 1 point on a share nine times in ten, but another choice of orbitals often changes a share by 10 to 60% of itself, and typically moves a centre by 0.1 eV, or by 0.3 for an early metal's d and 0.7 for a metal's p."}, "notes": ["Our DFT code projects the states on free atoms' orbitals, made orthogonal by Löwdin's method, and our own script averages over energy, so counts and shares are approximate.", "A shell's centre is the mean energy of the middle 80% of its filled states, over all its element's atoms, and its marks are the means around their 10% and 90% points. Its count includes its share of the bonds, so a formally empty shell has one too.", "Energies are from the Fermi level, and states are counted down to −12 eV, or −17 for Zr 4d, Si 3p, As 4s and As 4p. A shell may have gaps between its marks, so its centre is a mean and needn't be a level. Weight in a distant band can pull a mark far out, and the centre too.", "Densities of states are of both spins, and are converged to about 5%, except beside narrow peaks and in dips. Those at the Fermi level are averaged over about 0.1 eV, so beside a steep edge they take in its tail.", "The rest of the states lies in shells that aren't named, such as most elements' outer s, or in no orbital, as between the atoms. Most metals' empty p shells aren't projected on, so their neighbours' counts and shares take in part of that weight."], "values": {"filled_shells": {"Zr 4d": {"electrons_per_atom": 3.2, "centre_eV": -3.04, "lower_mark_eV": -7.9, "upper_mark_eV": -1.0}, "Cu 3d": {"electrons_per_atom": 9.7, "centre_eV": -3.7, "lower_mark_eV": -5.0, "upper_mark_eV": -2.3}, "Si 3p": {"electrons_per_atom": 2.8, "centre_eV": -3.71, "lower_mark_eV": null, "upper_mark_eV": -1.4}, "As 4s": {"electrons_per_atom": 1.6, "centre_eV": -12.21, "lower_mark_eV": -13.1, "upper_mark_eV": -8.0}, "As 4p": {"electrons_per_atom": 3.9, "centre_eV": -4.24, "lower_mark_eV": -6.5, "upper_mark_eV": -1.4}}, "states_at_the_fermi_level_per_eV_per_atom": 0.15, "mean_states_per_eV_per_atom_in_ranges_from_the_fermi_level": {"−1.5 to 0 eV": 0.28, "−0.3 to 0 eV": 0.12, "0 to 0.3 eV": 0.19, "0 to 1.5 eV": 0.32}, "shares_at_the_fermi_level_percent": {"Zr 4d": 45, "Si 3p": 21, "As 4p": 16, "Cu 3d": 6, "the rest": 10}, "states_at_the_fermi_level_per_eV_per_atom_of_its_element": {"Zr 4d": 0.27, "Cu 3d": 0.039, "Si 3p": 0.13, "As 4s": 0.003, "As 4p": 0.098}}, "structure": {"origin_choice": 2, "cell": {"a": 3.65, "c": 9.707}, "sites": [["Zr", "2c", 0.25, 0.25, 0.2785], ["Cu", "2a", 0.75, 0.25, 0], ["Si", "2b", 0.75, 0.25, 0.5], ["As", "2c", 0.25, 0.25, 0.8245]], "relaxed_in": "r²SCAN", "starting_structure": "a calculated one from the Materials Project"}, "ground_state": {"method": "r²SCAN", "program": "our DFT code", "energy_above_hull_meV_per_atom": 14, "magnetic_order": "none"}, "notes_on_the_results": {"notes": ["Part of Si 3p lies far down, among the s bands, which pull its lower mark down to −8.7 eV, so that isn't given as a value.", "Within 1.5 eV of the Fermi level the density of states, per eV and atom and averaged over about 0.1 eV, is highest (0.62) at the lower end of that range. Within 1.5 eV of the Fermi level it is lowest (0.11) at −0.15 eV."]}, "run_times": {"this_property": ["Our DFT code, r²SCAN single point with density of states (8 atoms, 400 k-points, 2,268-point k-mesh for the density of states): 13 s on 16 vCPUs (AMD EPYC)."]}}